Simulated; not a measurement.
{"step": "NH2* + O* → NH* + OH*", "face": "CoSi₂(110)", "about": "Part of a network of reactions for the thermal atomic layer deposition of CoSi2 on itself. The slab was cut from the crystal at rev-vdW-DF2's lattice (a = 5.349 Å), and is 7.6 Å thick, with its lowest 60% of atoms held and Co and Si outermost. In rev-vdW-DF2 its surface energy is 16% above that of the lowest face that was tried, (111), at chemical potentials midway between those of the film's equilibria with its two neighbouring solids. In rev-vdW-DF2's tests of this slab with Cl, CO and an adatom, a finer k-mesh than the energies' moved an energy of adsorption by up to 0.03 eV (1.8%), a wider cell (where the site was the same) by 0.02 eV (1.3%), and more held layers by 0.03 eV (1.8%), where the percentages are of those energies' mean size.", "method": "Plane-wave PAW DFT in our DFT code. rev-vdW-DF2 made the structures and vibrations, from starts that learned potentials proposed, and r²SCAN+rVV10, optB88-vdW and RPBE are single points on those structures. optB88-vdW is close kin to rev-vdW-DF2, so their agreement shows little, and RPBE has no dispersion, so it binds large fragments too weakly. A star marks what is adsorbed. Each fragment is alone in its cell on a clean face, where a film that grows is crowded and rough. Energies are electronic, with no zero-point energy unless they say so. The slab is Co30Si60, with its lowest 54 atoms held, in a cell of 1.21 nm² by 22.5 Å, with a dipole correction. Its k-mesh is 2×2 shifted for structures and 3×3 shifted for energies, which are extrapolated from a Gaussian smearing of 0.2 eV. Each energy had a search for lower electronic states. rev-vdW-DF2's also tested for a magnet, and the other methods have spin only where it found one. Wavenumbers are with the slab held still, so by the reduced mass the stretch of a bond to one of its atoms is too low, by up to about half where that atom is much the lighter. Reactants and products are each at their lowest found, and apart, from runs that aren't among those timed here. Atoms count as bonded within 1.22 times the sum of their covalent radii plus 0.1 Å, and hollows of different stacking aren't told apart.", "search": "The learned potential PET-MAD began 18 scans and 40 guesses with the bonds half made, and refined the lowest, which it also tried at 24 other places. Another learned potential climbed from 32 copies of the lowest tops. DFT tried 3 of the lowest paths, and a lower one may exist. Moves between sites and conformers are taken to be faster than the step. One calculator jumped between all these structures, which is the likely cause of any warning on its trajectory's energy.", "known_errors": ["Against 15 barriers of small molecules on Ru, Rh, Ir and NiAl, derived from measurements (three are those of functionals that match molecular beams, one of them RPBE), the mean absolute error was 0.41 eV (46% of the mean size) in rev-vdW-DF2, 0.50 (55%) in r²SCAN+rVV10, 0.35 (39%) in optB88-vdW and 0.16 (18%) in RPBE. On average rev-vdW-DF2 put the 7 from the gas 0.56 eV (77%) too low, the 5 splittings on the surface 0.29 eV (31%) too low and the 3 recombinations 0.28 eV (22%) too high. In rev-vdW-DF2, 29 differences between them of over 0.2 eV (0.87 on average) were 58% off, and 86% had the right sign. So rev-vdW-DF2 missed our pass mark (0.2 eV and 25%, with differences under 50% off and 85% right in sign). RPBE met it. Trends between faces are barely tested. No measured case had a halogen, a precursor or a large ligand, or was on Mo or a silicide.", "A random 162 steps were searched again on PET-MAD alone, about three times as hard and from another seed. In rev-vdW-DF2 its top was over 0.1 eV lower (about 14% of a typical barrier) in 24, and that much higher in 11. Only 10 of the lower ones were converged saddles that lead to the products, and those were at most 0.5 eV lower.", "As a test of the program alone, VASP made r²SCAN+rVV10 single points on the same structures for 1099 steps of smaller fragments without spin. Its barriers differed from our DFT code's by a mean 0.004 eV (0.6% of their mean size), and by at most 0.03."], "outcome": "The top is a saddle that was converged on DFT's forces, with a negative curvature along its mode. DFT relaxations from its two sides gave the structures before and after it. Those could stop at 0.05 eV/Å, so either may be a shelf and no true minimum.", "top_above_the_reactants_eV": {"rev-vdW-DF2": 0.65, "r²SCAN+rVV10": 0.74, "optB88-vdW": 0.7, "RPBE": 0.77, "range": "0.12 eV, 17% of their mean size (0.09 eV without RPBE)"}, "reaction_energy_eV": {"rev-vdW-DF2": 0.66, "r²SCAN+rVV10": 0.7, "optB88-vdW": 0.68, "RPBE": 0.69, "range": "0.04 eV, 6% of their mean size (0.04 eV without RPBE)", "signs": "agree"}, "rates": {"about": "By transition-state theory, at kT/h over the highest in free energy of the top and the two sides, with no tunnelling, diffusion or count of equivalent paths. Where two fragments meet, a constant is per site, and is to be multiplied by both coverages. The adsorbate's atoms vibrate harmonically on a rigid slab, with imaginary modes and those under 50 cm⁻¹ raised to that, which understates the entropy of what is loosely bound.", "°C": [200, 300, 400], "forward": {"rev-vdW-DF2_zero_point_change_to_the_top_eV": -0.14, "rev-vdW-DF2_prefactor_over_the_top_at_300_°C_per_s": "3.2e+12", "log10_rate_constant_per_s": {"rev-vdW-DF2": [6.9, 8.0, 8.7], "r²SCAN+rVV10": [6.1, 7.2, 8.0], "optB88-vdW": [6.5, 7.6, 8.3], "RPBE": [5.8, 7.0, 7.8], "range": [1.1, 1.0, 0.9], "range_without_RPBE": [0.8, 0.8, 0.7]}}, "backward": {"rev-vdW-DF2_zero_point_change_to_the_top_eV": -0.08, "rev-vdW-DF2_prefactor_over_the_top_at_300_°C_per_s": "1.2e+12", "log10_rate_constant_per_s": {"rev-vdW-DF2": [13.0, 12.9, 12.7], "r²SCAN+rVV10": [12.5, 12.4, 12.3], "optB88-vdW": [12.7, 12.6, 12.5], "RPBE": [12.1, 12.1, 12.1], "range": [0.9, 0.8, 0.6], "range_without_RPBE": [0.5, 0.5, 0.4]}}}, "in_rev-vdW-DF2": {"apart": {"NH2*": "N to 2 Si", "O*": "O to 2 Si", "NH*": "N to 2 Si", "OH*": "O to 2 Si"}, "along_the_path": {"before": {"eV_against_the_top_on_the_structures_mesh": -0.73, "parting_N1–H2_Å": 1.03, "forming_H2–O4_Å": 2.5, "bonded": "N to 2 Si; O to 2 Si"}, "top": {"eV_against_the_top_on_the_structures_mesh": 0.0, "parting_N1–H2_Å": 1.48, "forming_H2–O4_Å": 1.15, "bonded": "N to 2 Si; O to 2 Si"}, "after": {"eV_against_the_top_on_the_structures_mesh": -0.07, "parting_N1–H2_Å": 2.09, "forming_H2–O4_Å": 1.0, "bonded": "N to 2 Si; O to 2 Si"}}, "at_the_top": {"bonds_to_the_slab_Å": {"N1–Si(s)": [1.84, 1.84], "O4–Si(s)": [1.83, 1.83]}, "own_bonds_Å": {"N1–H3": 1.03, "H2–O4": 1.15}, "bader_charge_e": -2.32, "bader_charges_e": {"N1": -1.76, "H2": 0.56, "H3": 0.38, "O4": -1.5}, "work_function_eV": {"clean": 5.09, "with_it": 4.78}, "largest_move_of_a_slab_atom_Å": 0.19, "wavenumbers_cm-1": "693i 250 348 447 467 511 710 796 937 1318 1321 3364", "structure_Å": "N1 0.00 0.00 1.12; H2 -0.49 1.40 1.18; H3 0.12 -0.33 2.09; O4 -0.87 2.48 1.06; Si(s) -1.13 -0.90 -0.02; Si(s) 1.45 0.00 -0.02; Si(s) -2.33 2.51 -0.04; Si(s) 0.25 3.41 -0.04"}}, "run_times": ["a search for a fragment's poses with the learned potential PET-MAD (93 atoms): 185 s on 16 vCPUs (Intel Xeon).", "a search for a step's saddles with the learned potential PET-MAD (94 atoms): 925 s on 16 vCPUs (AMD EPYC).", "rev-vdW-DF2 search for a saddle and its ends in our DFT code, with the learned potential PET-MAD choosing the steps, 2 runs (94 atoms): 224 to 749 s each on 16 vCPUs (Intel Xeon).", "rev-vdW-DF2 relaxation of a slab in our DFT code (90 atoms): 25 s on 16 vCPUs (AMD EPYC).", "rev-vdW-DF2 single point on a slab in our DFT code, with a search for lower electronic states, 3 runs (90 to 94 atoms): 28 to 315 s each on 16 vCPUs (AMD EPYC).", "r²SCAN+rVV10 single point on a slab in our DFT code, with a search for lower electronic states, 2 runs (90 to 94 atoms): 191 to 234 s each on 16 vCPUs (AMD EPYC, Intel Xeon).", "optB88-vdW single point on a slab in our DFT code, with a search for lower electronic states, 2 runs (90 to 94 atoms): 44 to 46 s each on 16 vCPUs (AMD EPYC, Intel Xeon).", "RPBE single point on a slab in our DFT code, with a search for lower electronic states, 2 runs (90 to 94 atoms): 50 to 67 s each on 16 vCPUs (Intel Xeon).", "searches for saddles and their ends with a learned potential, and not DFT (94 atoms): 16 s on one shared H100.", "rev-vdW-DF2 force constants of an adsorbate by finite differences in our DFT code (94 atoms): 362 s on 16 vCPUs (Intel Xeon)."]}